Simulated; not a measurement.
{"formula": "LiInSeS", "space_group": "I2_12_12_1", "property": "band gap", "method": {"name": "HSE06, without phonons or spin–orbit coupling, but for the values that name the coupling", "program": "dft", "known_error": "In our tests on 150 semiconductors to which it gave 1 to 4 eV, HSE06 missed the measured gap by 0.3 eV on average, and was up to about 1 eV too narrow in ionic ones."}, "notes": ["In our tests on 16 gaps under 4 eV, HSE06 with the coupling was 0.2 eV narrower than measured on average, and it can be 1 eV narrower in an ionic crystal."], "values": {"band_gap_eV": 2.91, "gap_type": "direct", "valence_top_at": "Γ", "conduction_bottom_at": "Γ", "least_direct_gap_eV": 2.91, "band_gap_with_spin_orbit_eV": 2.84}, "structure": {"cell": {"a": 5.783, "b": 5.907, "c": 11.469}, "sites": [["Li", "4c", 0, 0.25, 0.1118], ["In", "4c", 0, 0.25, 0.6234], ["Se", "4a", 0.2327, 0, 0.25], ["S", "4b", 0.25, 0.5043, 0]], "relaxed_in": "r²SCAN", "starting_structure": "a calculated one from the Open Quantum Materials Database"}, "ground_state": {"method": "r²SCAN", "program": "dft", "energy_above_hull_meV_per_atom": 4, "band_gap_eV": 2.4, "magnetic_order": "none"}, "notes_on_the_results": {"notes": ["The gap with spin–orbit coupling is HSE06's, less the 0.07 eV that the coupling takes from the gap in r²SCAN on this structure."]}, "run_times": {"this_property": ["HSE06 single point with band energies (8 atoms, 48 k-points, bands at 2 k-points): 18 s on 16 vCPUs (Intel Xeon).", "r²SCAN+SOC single point with band energies (8 atoms, 48 k-points, with a search for the band edges over many further k-points): 26 s on 16 vCPUs (Intel Xeon).", "Together these used 12 vCPU-minutes.", "Of these, the runs added for a study of the band edges with spin–orbit coupling (methods run: r²SCAN+SOC) used 6.9 vCPU-minutes.", "A calculation may also rest on runs that weren't added for it."]}}